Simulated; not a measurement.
{"formula": "MnAsO2", "space_group": "P-1", "property": "magnetocrystalline anisotropy and orbital moments", "method": {"name": "r²SCAN with spin–orbit coupling, by second variation with a local stand-in for r²SCAN's exchange–correlation kernel in the spins' response", "program": "dft", "known_error": "On 20 ferromagnetic metals in our tests, given their measured structures and orders, it had the measured easy direction for 15 and the anisotropy constant within a factor of two for 10, but another order can reverse its sign."}, "notes": ["These values belong to the calculated collinear order, which may well not be the real one, and another order would have others.", "The finest k-mesh has 3,456 points, with 66 empty bands and a smearing of 0.1 eV.", "The remaining notes are on the crystal's structure and ground state.", "The crystal's structure is within 0.1 Å of space group C2/m.", "r²SCAN+U can choose the wrong magnetic order, or give one to a crystal that really has none.", "With a U, an order of the d orbitals can distort a crystal far more than it really does."], "caution": "The crystal's structure or ground state is in some doubt; see the notes after the results.", "structure": {"cell": {"a": 2.889, "b": 3.105, "c": 6.445, "alpha": 101.68, "beta": 90.22, "gamma": 117.28}, "sites": [["Mn", "1a", 0, 0, 0], ["As", "1f", 0.5, 0, 0.5], ["O", "2i", 0.4045, 0.8104, 0.1693]], "relaxed_in": "r²SCAN+U (U = 1.7 eV on Mn)", "starting_structure": "a calculated one from the Alexandria database"}, "values": {"anisotropy_constant_MJ_per_m3": null}, "ground_state": {"method": "r²SCAN+U", "program": "dft", "energy_above_hull_meV_per_atom": 245, "magnetic_order": "antiferromagnetic", "kind_of_order_is_decided_in_this_method": false}, "notes_on_the_results": {"notes": ["None of the figures below is given as a value, since it is an oxide or a halide that comes out as a metal, which is often false and then spoils the anisotropy.", "Spin–orbit coupling is added to the collinear state by second variation. In r²SCAN the spin moments within atomic spheres are Mn ±3.35, O ±0.04 μB. This calculation leaves out the U, so its moments and gap differ from the ground state's.", "The easiest direction comes out as [0.56 1 0.24]. Spins along [1 0.68 −0.85] cost 0.53 meV per magnetic atom more, and along [1 −0.19 0.12], the hardest, 0.73. The barrier between the first two is K = 1.70 MJ/m³, to within about 0.01 from the k-points and their smearing.", "Orbital moments within atomic spheres, in second variation, with the spins along [0.56 1 0.24] and then along [1 0.68 −0.85], and positive where parallel to the atom's spin: Mn −0.019 and −0.004 μB.", "In the calculated order, spins are opposed in all of the Mn–Mn pairs at 2.89 Å and in all at 3.10 Å. The real crystal's pattern can be another.", "The remaining notes are on the crystal's structure and ground state.", "The crystal's relaxation began in space group R-3m with 4 atoms in the primitive cell, and didn't keep that symmetry.", "The crystal comes out as a metal with its U, which suits insulators: a U favours moments, and an order of charges or orbitals that would open a gap can be missed."]}, "run_times": {"this_property": ["r²SCAN single point with force-theorem magnetic anisotropy, 2 runs (8 atoms, 432 k-points, spin-polarised): 90 s and 5.3 min (3,456-point k-mesh for the non-self-consistent bands) on 16 vCPUs (Intel Xeon).", "pymatgen, Ewald sums of magnetic dipoles: 1 s on 4 vCPUs (AMD EPYC).", "Together these used 1.8 vCPU-hours."]}}